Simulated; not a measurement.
{"material": "amorphous Hf₈₀Y₁₁Mg₉ oxide", "nominal_atomic_percent": {"Hf": 28.02, "Mg": 3.15, "O": 64.97, "Y": 3.85}, "how_its_cells_were_made": "The learned potential PET-MAD-S 1.6 cooled 6 melts of about 100 atoms (starting temperature 4400 to 4500 K) at 96 to 99 K/ps, with its pressure corrected to DFT's, to 45% of their starting temperature, and then to 300 K in a few ps. VASP, in r²SCAN+rVV10 without spin, then relaxed each glass's atoms and volume at 0 K. Springs kept the hot anions from pairing. So fast a quench leaves more disorder than a real glass has, and the composition may really crystallise or unmix.", "cell": "Number 2 of 6. One cell's values scatter about the glass's.", "atoms_in_the_cell": {"Hf": 28, "Mg": 3, "O": 65, "Y": 4}, "structure": {"method": "A learned potential's quench, last relaxed in r²SCAN+rVV10 by our DFT code.", "cubic_cell_side_angstrom": 10.863, "positions_angstrom": {"Hf": [[6.74, 7.74, 7.14], [7.51, 7.27, 10.3], [6.84, 10.82, 4.95], [9.38, 7.37, 5.09], [7.43, 4.43, 0.97], [8.24, 4.81, 7.94], [1.65, 1.59, 2.88], [1.61, 10.75, 8.8], [0.45, 2.59, 6.56], [4.35, 7.72, 4.15], [7.58, 2.0, 9.72], [3.08, 8.27, 7.09], [9.71, 10.5, 10.43], [6.66, 5.29, 4.43], [5.52, 9.82, 1.94], [2.58, 2.9, 8.64], [2.5, 6.92, 9.77], [3.09, 0.33, 5.47], [10.49, 10.04, 3.78], [4.37, 6.12, 1.53], [4.63, 1.51, 0.07], [1.61, 5.61, 6.21], [5.15, 2.69, 3.22], [9.23, 10.52, 7.04], [10.16, 7.6, 1.55], [10.48, 4.6, 3.56], [2.44, 3.69, 0.89], [8.76, 1.77, 2.63]], "Mg": [[10.55, 7.66, 8.78], [8.47, 2.6, 5.7], [5.1, 4.97, 9.02]], "O": [[3.15, 6.74, 5.68], [10.61, 0.89, 2.49], [10.29, 0.95, 6.01], [3.66, 9.2, 5.33], [4.99, 8.71, 7.53], [2.71, 1.6, 1.23], [3.78, 6.42, 8.44], [4.2, 10.38, 0.38], [5.1, 3.93, 4.78], [5.98, 0.73, 9.61], [0.58, 7.28, 10.59], [5.74, 6.59, 2.95], [8.61, 10.86, 3.77], [4.19, 4.03, 1.98], [8.56, 3.86, 10.01], [10.47, 9.64, 8.53], [3.82, 9.19, 2.65], [0.16, 6.3, 4.97], [1.29, 7.08, 7.69], [0.57, 9.05, 2.22], [1.18, 3.59, 10.22], [5.91, 6.9, 5.47], [9.11, 8.69, 0.11], [7.76, 9.26, 6.13], [1.49, 0.03, 4.21], [2.71, 8.95, 9.22], [3.4, 1.76, 3.88], [0.05, 5.83, 1.99], [3.25, 0.98, 9.25], [3.14, 6.72, 2.92], [3.83, 7.71, 0.25], [5.09, 0.72, 5.7], [1.38, 4.23, 7.62], [9.58, 2.87, 4.14], [6.98, 1.84, 3.99], [2.1, 10.08, 6.98], [1.13, 3.46, 2.46], [2.7, 5.55, 0.35], [6.67, 6.18, 8.53], [9.29, 6.21, 9.18], [0.99, 3.94, 5.06], [8.66, 5.67, 4.04], [4.14, 3.77, 7.77], [9.24, 3.67, 1.72], [3.86, 3.29, 10.27], [8.84, 0.63, 8.89], [10.29, 9.14, 5.62], [9.31, 8.28, 3.27], [2.5, 1.91, 6.59], [0.81, 10.58, 10.71], [9.6, 3.54, 7.13], [6.37, 8.65, 0.5], [6.39, 2.79, 0.35], [7.29, 4.21, 6.08], [7.32, 8.71, 8.86], [5.48, 0.98, 1.97], [6.77, 3.33, 8.41], [7.67, 1.01, 6.54], [0.76, 1.65, 8.39], [8.5, 6.63, 6.72], [8.59, 1.01, 0.61], [6.74, 4.06, 2.76], [6.07, 9.36, 3.81], [6.04, 5.73, 0.11], [8.56, 6.23, 0.88]], "Y": [[10.36, 4.89, 10.78], [2.38, 9.27, 1.0], [5.55, 2.75, 6.61], [5.21, 9.48, 9.55]]}}, "density": {"method": "The volume that VASP's r²SCAN+rVV10 gave after the learned potential's quench.", "known_error": "It was 4% from the measured density (root mean square) in 45 oxide glasses and dense films.", "g_per_cm3": 8.38}, "thermal_conductivity": {"method": "Calculated by the harmonic theory of Allen and Feldman, in r²SCAN+rVV10 without spin, by our plane-wave PAW DFT code. That relaxed the cell's atoms again at its volume, to 0.003 eV/Å, and found its force constants by perturbation theory, at 500 eV and Γ. They were interpolated to 4×4×4 wavevectors, with the long-ranged forces of the Born charges. A mode's diffusivity sums its couplings to the others by the heat flux, and we gave that sum's delta function a Gaussian's standard deviation of 1.1 meV, which is four spacings of the lower half of the modes. The modes have Bose–Einstein statistics, and the structure is frozen at every temperature. Anharmonicity, the long free paths of sound waves, any electrons' heat and a film's interfaces are left out.", "known_error": "It usually reads low, and it failed its check on films. For about 55 bulk oxide glasses at room temperature, it gave a median 0.8 of the measured value, and 0.65 to 1.1 for eight in ten. About a quarter of those were measured as diffusivities, which we multiplied by our own heat capacities. For 19 oxide and nitride films the median was 0.8 too, but that range was 0.5 to 1.6, and it predicted the changes between one laboratory's films no better than assuming none. In–Zn and In–Ga–Zn oxides read 0.45 to 0.75, and no oxide of Hf or Zr could be checked. Other temperatures are nearly unchecked, and the cold values can be much lower still, as Si₃N₄'s was at 100 K.", "at_300_k_w_per_m_k": 0.826, "along_x_y_and_z_at_300_k_w_per_m_k": [0.783, 0.854, 0.841], "by_temperature_w_per_m_k": {"100 K": 0.42, "150 K": 0.572, "200 K": 0.686, "250 K": 0.768, "300 K": 0.826, "400 K": 0.898, "500 K": 0.938, "600 K": 0.962}}, "dielectric_response": {"method": "Perturbation theory in r²SCAN+rVV10 by our DFT code, on a shifted 2×2×2 mesh, with the ions' part from the harmonic modes at Γ. One soft mode can dominate that part in a cell.", "known_error": "These weren't themselves checked against measurements. In 356 oxide cells both constants were a median 2% above those of a method in VASP, whose static constant erred by about 25% against measured oxides. That one was 1.6 to 1.8 times too high for five of nine films with much La or Zr, and only 0.4 to 0.6 of the four highest measured constants, those of Nb₂O₅, SrTa₂O₆, LaLuO₃ and a bismuth borate.", "electronic_dielectric_constant": 4.13, "static_dielectric_constant": 18.5, "mean_born_charges_e": {"Hf": 4.92, "Mg": 2.15, "O": -2.45, "Y": 3.84}}, "run_times": ["r²SCAN+rVV10 relaxation, perturbation theory with a field and Allen–Feldman sums in our DFT code (100 atoms): 804 s on 16 vCPUs (AMD EPYC)."]}